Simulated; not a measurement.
{"step": "AlH(hfac)* → Al(hfac)* + H*", "abbreviations": {"hfac": "hexafluoroacetylacetonate, C5HO2F6"}, "face": "η₂-CuAl(001)", "about": "Part of a network of reactions for the thermal atomic layer deposition of CuAl on itself. The slab was cut from the crystal at rev-vdW-DF2's lattice (a = 12.064, b = 4.085, c = 6.914 Å), and is 11.3 Å thick, with its lowest 70% of atoms held and Al and Cu outermost. That cell is monoclinic, with β = 124.9°. In rev-vdW-DF2 it had the lowest surface energy of 43 endings of 6 low-index faces that aren't polar, each in its smallest cell, at chemical potentials midway between those of the film's equilibria with its two neighbouring solids. In rev-vdW-DF2's tests of this slab with Cl, CO and an adatom, a finer k-mesh than the energies' moved an energy of adsorption by up to 0.02 eV (1.6%), a wider cell (where the site was the same) by 0.01 eV (1.1%), and more held layers by 0.05 eV (3.6%), where the percentages are of those energies' mean size. The film is taken to be this form of the crystal, though it may grow in another, or be amorphous.", "method": "Plane-wave PAW DFT in our DFT code. rev-vdW-DF2 made the structures and vibrations, from starts that learned potentials proposed, and r²SCAN+rVV10, optB88-vdW and RPBE are single points on those structures. optB88-vdW is close kin to rev-vdW-DF2, so their agreement shows little, and RPBE has no dispersion, so it binds large fragments too weakly. A star marks what is adsorbed. Each fragment is alone in its cell on a clean face, where a film that grows is crowded and rough. Energies are electronic, with no zero-point energy unless they say so. The slab is Al72Cu66, with its lowest 96 atoms held, in a cell of 1.48 nm² by 30 Å, with a dipole correction. Its k-mesh is 2×2 shifted for structures and 3×3 shifted for energies, which are extrapolated from a Gaussian smearing of 0.2 eV. Each energy had a search for lower electronic states. rev-vdW-DF2's also tested for a magnet, and the other methods have spin only where it found one. Wavenumbers are with the slab held still, so by the reduced mass the stretch of a bond to one of its atoms is too low, by up to about half where that atom is much the lighter. Reactants and products are each at their lowest found, and apart, from runs that aren't among those timed here. Atoms count as bonded within 1.22 times the sum of their covalent radii plus 0.1 Å, and hollows of different stacking aren't told apart.", "search": "The learned potential PET-MAD began 18 scans and 40 guesses with the bonds half made, and refined the lowest, which it also tried at 24 other places. Another learned potential climbed from 32 copies of the lowest tops. DFT tried 2 of the lowest paths, and a lower one may exist. Moves between sites and conformers are taken to be faster than the step. One calculator jumped between all these structures, which is the likely cause of any warning on its trajectory's energy.", "known_errors": ["Against 15 barriers of small molecules on Ru, Rh, Ir and NiAl, derived from measurements (three are those of functionals that match molecular beams, one of them RPBE), the mean absolute error was 0.41 eV (46% of the mean size) in rev-vdW-DF2, 0.50 (55%) in r²SCAN+rVV10, 0.35 (39%) in optB88-vdW and 0.16 (18%) in RPBE. On average rev-vdW-DF2 put the 7 from the gas 0.56 eV (77%) too low, the 5 splittings on the surface 0.29 eV (31%) too low and the 3 recombinations 0.28 eV (22%) too high. In rev-vdW-DF2, 29 differences between them of over 0.2 eV (0.87 on average) were 58% off, and 86% had the right sign. So rev-vdW-DF2 missed our pass mark (0.2 eV and 25%, with differences under 50% off and 85% right in sign). RPBE met it. Trends between faces are barely tested. No measured case had a halogen, a precursor or a large ligand, or was on Mo or a silicide.", "In all 26 whole reactions that were checked against tabulated enthalpies (of metal halides, carbonyls and RuO₄), all four methods put the way from the gaseous precursor to the film too far uphill, by a mean 1.6 to 1.9 eV a molecule (47% to 57% of the mean size). Their spread doesn't show this error, and how it's shared among the steps is unknown.", "A random 162 steps were searched again on PET-MAD alone, about three times as hard and from another seed. In rev-vdW-DF2 its top was over 0.1 eV lower (about 14% of a typical barrier) in 24, and that much higher in 11. Only 10 of the lower ones were converged saddles that lead to the products, and those were at most 0.5 eV lower.", "As a test of the program alone, VASP made r²SCAN+rVV10 single points on the same structures for 1099 steps of smaller fragments without spin. Its barriers differed from our DFT code's by a mean 0.004 eV (0.6% of their mean size), and by at most 0.03."], "outcome": "The top is a saddle that was converged on DFT's forces, with a negative curvature along its mode. DFT relaxations from its two sides gave the structures before and after it. Those could stop at 0.05 eV/Å, so either may be a shelf and no true minimum.", "top_above_the_reactants_eV": {"rev-vdW-DF2": 1.14, "r²SCAN+rVV10": 1.18, "optB88-vdW": 1.25, "RPBE": 1.15, "range": "0.11 eV, 9% of their mean size (0.11 eV without RPBE)"}, "reaction_energy_eV": {"rev-vdW-DF2": 0.57, "r²SCAN+rVV10": 0.76, "optB88-vdW": 0.56, "RPBE": 0.54, "range": "0.22 eV, 36% of their mean size (0.20 eV without RPBE)", "signs": "agree"}, "rates": {"about": "By transition-state theory, at kT/h over the highest in free energy of the top and the two sides, with no tunnelling, diffusion or count of equivalent paths. Where two fragments meet, a constant is per site, and is to be multiplied by both coverages. The adsorbate's atoms vibrate harmonically on a rigid slab, with imaginary modes and those under 50 cm⁻¹ raised to that, which understates the entropy of what is loosely bound.", "°C": [200, 300, 400], "forward": {"rev-vdW-DF2_zero_point_change_to_the_top_eV": -0.07, "rev-vdW-DF2_prefactor_over_the_top_at_300_°C_per_s": "1.4e+13", "log10_rate_constant_per_s": {"rev-vdW-DF2": [1.6, 3.7, 5.2], "r²SCAN+rVV10": [1.2, 3.4, 4.9], "optB88-vdW": [0.5, 2.8, 4.4], "RPBE": [1.6, 3.7, 5.1], "range": [1.1, 0.9, 0.8], "range_without_RPBE": [1.1, 0.9, 0.8]}}, "backward": {"rev-vdW-DF2_zero_point_change_to_the_top_eV": -0.03, "rev-vdW-DF2_prefactor_over_the_top_at_300_°C_per_s": "5.5e+12", "log10_rate_constant_per_s": {"rev-vdW-DF2": [6.9, 8.0, 8.7], "r²SCAN+rVV10": [8.6, 9.4, 9.9], "optB88-vdW": [5.7, 7.0, 7.9], "RPBE": [6.6, 7.7, 8.5], "range": [2.9, 2.4, 2.0], "range_without_RPBE": [2.9, 2.4, 2.0]}}}, "in_rev-vdW-DF2": {"apart": {"AlH(hfac)*": "Al to 2 Al and 1 Cu; O to 1 Al (×2); C to 1 Al", "Al(hfac)*": "Al to 1 Al and 1 Cu; O to 1 Al (×2); C to 1 Al", "H*": "H to 1 Al"}, "along_the_path": {"before": {"eV_against_the_top_on_the_structures_mesh": -0.95, "parting_Al1–H2_Å": 1.58, "bonded": "Al to 1 Al and 1 Cu; O to 1 Al (×2); C to 1 Al"}, "top": {"eV_against_the_top_on_the_structures_mesh": 0.0, "parting_Al1–H2_Å": 2.55, "bonded": "Al to 3 Al and 2 Cu; H to 1 Cu; O to 1 Al (×2); C to 1 Al"}, "after": {"eV_against_the_top_on_the_structures_mesh": -0.07, "parting_Al1–H2_Å": 3.18, "bonded": "Al to 3 Al and 2 Cu; H to 1 Al and 1 Cu; O to 1 Al (×2); C to 1 Al"}}, "at_the_top": {"bonds_to_the_slab_Å": {"Al1–Cu(s)": [2.52, 2.75], "Al1–Al(s)": [2.66, 2.73, 2.93], "H2–Cu(s)": [1.57], "O3–Al(s)": [1.88], "C4–Al(s)": [2.25], "O8–Al(s)": [1.92]}, "own_bonds_Å": {"Al1–O3": 1.91, "O3–C4": 1.46, "C4–C5": 1.47, "C5–C7": 1.34, "Al1–O8": 1.88, "C7–O8": 1.39, "C7–C9": 1.5, "C9–F10": 1.35, "C9–F11": 1.36, "C9–F12": 1.37, "C4–C13": 1.52, "C13–F14": 1.36, "C13–F15": 1.36, "C13–F16": 1.36}, "bader_charge_e": -1.69, "bader_charges_e": {"Al1": 1.32, "O3": -1.42, "C4": 0.02, "C5": -0.0, "C7": 0.46, "O8": -1.45, "C9": 1.73, "F10": -0.63, "F11": -0.62, "F12": -0.64, "C13": 1.7, "F14": -0.62, "F15": -0.66, "F16": -0.64}, "work_function_eV": {"clean": 4.1, "with_it": 4.5}, "d_band_centre_of_the_bonded_atoms_when_clean_eV": -3.66, "largest_move_of_a_slab_atom_Å": 0.5, "wavenumbers_cm-1": "474i 32 39 53 57 61 86 106 146 151 156 191 222 272 283 308 328 336 359 393 395 431 481 491 501 521 572 595 620 630 678 728 769 832 858 916 997 1041 1057 1075 1097 1134 1177 1262 1293 1566 1635 3108", "structure_Å": "Al1 0.00 0.00 1.54; H2 -2.14 -1.39 1.47; O3 0.68 -1.78 1.65; C4 1.97 -2.31 2.09; C5 2.75 -1.30 2.82; H6 3.49 -1.67 3.53; C7 2.62 0.04 2.71; O8 1.73 0.67 1.85; C9 3.36 1.00 3.60; F10 4.23 0.38 4.41; F11 2.48 1.70 4.37; F12 4.06 1.94 2.89; C13 1.68 -3.47 3.03; F14 0.98 -3.10 4.14; F15 0.95 -4.46 2.45; F16 2.85 -4.03 3.46; Cu(s) 0.04 0.11 -1.20; Al(s) 0.05 -2.20 -0.08; Al(s) -1.28 1.91 0.20; Cu(s) -1.99 -0.61 0.11; Al(s) 2.34 0.93 0.04; Al(s) 3.25 -2.90 0.34"}}, "notes": ["Whatever has over nine atoms other than H is in a wider cell than the rest. Each energy is taken against its own cell's clean slab."], "run_times": ["a search for a fragment's poses with the learned potential PET-MAD (154 atoms): 1,699 s on 16 vCPUs (AMD EPYC).", "a search for a step's saddles with the learned potential PET-MAD (154 atoms): 2,616 s on 16 vCPUs (Intel Xeon).", "rev-vdW-DF2 search for a saddle and its ends in our DFT code, with the learned potential PET-MAD choosing the steps (154 atoms): 4,081 s on 16 vCPUs (Intel Xeon).", "rev-vdW-DF2 relaxation of a slab in our DFT code (138 atoms): 83 s on 16 vCPUs (AMD EPYC).", "rev-vdW-DF2 single point on a slab in our DFT code, with a search for lower electronic states, 2 runs (138 atoms): 58 to 892 s each on 16 vCPUs (AMD EPYC, Intel Xeon).", "r²SCAN+rVV10 single point on a slab in our DFT code, with a search for lower electronic states, 2 runs (138 to 154 atoms): 311 to 946 s each on 16 vCPUs (AMD EPYC, Intel Xeon).", "optB88-vdW single point on a slab in our DFT code, with a search for lower electronic states, 2 runs (138 to 154 atoms): 146 to 238 s each on 16 vCPUs (AMD EPYC, Intel Xeon).", "RPBE single point on a slab in our DFT code, with a search for lower electronic states, 2 runs (138 to 154 atoms): 166 to 167 s each on 16 vCPUs (Intel Xeon).", "searches for saddles and their ends with a learned potential, and not DFT (154 atoms): 22 s on one shared H100.", "a run of our DFT code that needed more memory (154 atoms): 1,572 s on 16 vCPUs (Intel Xeon).", "rev-vdW-DF2 single point on a slab in our DFT code, with a search for lower electronic states (154 atoms): 482 s on 32 vCPUs (AMD EPYC).", "rev-vdW-DF2 force constants of an adsorbate by finite differences in our DFT code, 3 runs (154 atoms): 890 to 1,608 s each on 16 vCPUs (AMD EPYC)."]}